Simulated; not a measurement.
{"material": "amorphous Mg₂Ta₂O₇ on monolayer WS₂", "family": "amorphous insulators on monolayer channels", "design": {"channel": "WS2", "host": "Ta", "guest": "Mg", "share": 0.5, "nitrogen": 0}, "what": "one periodic stack of amorphous Mg₂Ta₂O₇ and monolayer WS₂, with two interfaces", "formula": "Mg22Ta22W12H8O81S24", "method": "A stack is periodic, with one perfect trigonal prismatic sheet of 12 formula units between the two faces of a film of the insulator. The film was melted and quenched alone by the learned potential PET-MAD, with every mass set to 25 u, and four hydrogens on each face, which extra anions balance (two H₂O in an oxide). Restraints kept it within 21 Å, the anions apart, and each hydrogen on an anion near its face. That potential, with D3's dispersion, laid the sheet on the film and set the stack's height. Then r²SCAN+rVV10 relaxed its atoms for up to about eight steps at Γ, and r²SCAN at one other k-point lined up the sheet and the film's middle by the potentials at their atoms. The insulator's edges are medians over 6 cells of the glass alone, which PET-MAD quenched and r²SCAN relaxed. They are from PBE0 with 1/ε∞ of exact exchange, in one snapshot of PET-MAD's zero-point and 300 K vibrations. The sheet is cut from the 2H crystal, as r²SCAN+rVV10 relaxes that. Its edges are the free sheet's in HSE06, each moved as spin–orbit coupling moves r²SCAN's. The code is our DFT code, but for the crystal, the spin–orbit shifts and the glass's ε∞, which are VASP's.", "check_against_measurements": {"summary": "This method failed its check, against 20 barriers for holes by photoemission on MoS₂ and WS₂ of one or more layers. A change of insulator was 1.31 eV off (root mean square), where 0.5 was allowed and predicting no change gives 1.28. The values were 1.0 eV off, and the worst, one each of TiO₂ and ZnO, 2.5 eV. Three changes of channel on silica were 0.95 eV off, against 0.57. Six conduction edges by internal photoemission were from 0.4 eV too low to 1.4 eV too high. These figures are from before hydrogen was tethered to the anions in the melt. The channel's gap, which the barrier for electrons subtracts, is unchecked, as are the density, the permittivity and the bonds.", "properties": {}}, "caveats": ["The barriers rest on the dipoles of the film's faces, which the potential and the assumed amount of hydrogen set, and the standard errors leave that out. The potential feels no long-range field, and nothing keeps a film unpolarised. So a stack's barriers are for the film's middle, between faces whose own can differ by 2 eV. An insulator that is grown on a sheet may meet it quite differently, and its screening of the sheet's gap isn't included.", "A stack has a gap if r²SCAN gives it over 0.3 eV at its one k-point. The others are averaged in, and the mean is unsound if they are the majority.", "By our own rule, a cell is partly crystallised if its cations' strongest Bragg peak is over half a perfect crystal's. Glassy ones have 0.15 to 0.4 of it, and some lie between.", "The hybrid's gaps of these glasses can miss those of real films by about 2 eV either way. Silica's is 9.9 eV against a measured 8.9 (Afanas'ev and Stesmans, 2000).", "The quick quench leaves defects in some films, such as molecules of water, or silicon with under four anions."], "this_stack": {"electron_barrier_ev": 2.212, "hole_barrier_ev": 1.992, "r2scan_gap_at_one_k_point_ev": 2.474}, "mean_of_all_stacks": {"electron_barrier_ev": 1.782, "hole_barrier_ev": 2.42, "percent_with_a_gap": 100.0}, "partly_crystallised": false, "strongest_bragg_peak_of_the_cations": 0.219, "closest_pair_across_without_hydrogen": {"atoms": "S–O", "angstrom": 2.93}, "hydrogens_on_no_anion": 0, "oxygens_with_two_or_more_hydrogens": 1, "quench_ps": 14.7, "structure_from_learned_potential": {"lattice_angstrom": [[10.97, 0.0, 0.0], [-5.485, 9.5, 0.0], [0.0, 0.0, 26.852]], "sites_fractional": [["W", 0.1685, 0.6618, 0.0587], ["S", 0.8358, 0.3284, 0.0007], ["S", 0.8353, 0.329, 0.1171], ["W", 0.3349, 0.9947, 0.0589], ["S", 0.0019, 0.6619, 0.0005], ["S", 0.0021, 0.6615, 0.1171], ["W", 0.168, 0.1605, 0.059], ["S", 0.8354, 0.8282, 0.0009], ["S", 0.8356, 0.8284, 0.1175], ["W", 0.3345, 0.4948, 0.0589], ["S", 0.0018, 0.1617, 0.001], ["S", 0.0004, 0.1613, 0.1168], ["W", 0.5014, 0.829, 0.0593], ["S", 0.1686, 0.4946, 0.0006], ["S", 0.1685, 0.4956, 0.1167], ["W", 0.5036, 0.3282, 0.058], ["S", 0.1684, 0.9951, 0.0007], ["S", 0.1688, 0.9956, 0.1173], ["W", 0.6696, 0.6615, 0.0593], ["S", 0.3343, 0.3276, 0.0006], ["S", 0.3383, 0.3286, 0.1153], ["W", 0.8343, 0.9941, 0.0591], ["S", 0.5027, 0.6622, 0.0018], ["S", 0.5012, 0.6609, 0.1171], ["W", 0.6685, 0.1619, 0.0589], ["S", 0.3355, 0.8284, 0.0007], ["S", 0.3343, 0.8281, 0.1172], ["W", 0.8353, 0.4951, 0.0588], ["S", 0.5018, 0.1606, 0.0003], ["S", 0.5018, 0.1622, 0.1168], ["W", 0.0024, 0.8284, 0.0591], ["S", 0.6696, 0.4962, 0.0003], ["S", 0.6684, 0.4944, 0.1169], ["W", 0.0017, 0.3288, 0.0591], ["S", 0.6684, 0.9949, 0.0009], ["S", 0.6683, 0.9956, 0.1172], ["O", 0.5884, 0.3528, 0.3764], ["O", 0.3918, 0.7965, 0.5473], ["Mg", 0.0416, 0.7532, 0.3852], ["O", 0.7816, 0.1962, 0.6424], ["O", 0.1023, 0.2214, 0.7353], ["O", 0.3248, 0.2687, 0.4233], ["O", 0.7554, 0.7128, 0.8373], ["O", 0.1835, 0.5592, 0.8544], ["O", 0.5672, 0.6833, 0.653], ["O", 0.6247, 0.4378, 0.6616], ["Ta", 0.2168, 0.5896, 0.3574], ["Ta", 0.7457, 0.3519, 0.6735], ["Mg", 0.5259, 0.5586, 0.5062], ["O", 0.1816, 0.3216, 0.2013], ["Ta", 0.4506, 0.8913, 0.78], ["O", 0.8786, 0.8079, 0.7417], ["Ta", 0.4868, 0.4777, 0.6426], ["Mg", 0.956, 0.4377, 0.4218], ["Ta", 0.6973, 0.765, 0.5922], ["Ta", 0.9938, 0.0187, 0.7541], ["O", 0.303, 0.1601, 0.3388], ["Mg", 0.2021, 0.4499, 0.7323], ["Mg", 0.9151, 0.7791, 0.2645], ["O", 0.9305, 0.3324, 0.2449], ["O", 0.1064, 0.671, 0.3338], ["O", 0.0358, 0.3052, 0.4446], ["O", 0.2358, 0.0778, 0.6271], ["O", 0.3209, 0.4463, 0.7939], ["Mg", 0.9507, 0.6167, 0.5798], ["O", 0.778, 0.413, 0.3081], ["Ta", 0.351, 0.5714, 0.8441], ["Mg", 0.4456, 0.3852, 0.7606], ["Mg", 0.5138, 0.8978, 0.3883], ["Mg", 0.0556, 0.6169, 0.6836], ["O", 0.6694, 0.9247, 0.5865], ["O", 0.7157, 0.1501, 0.3005], ["O", 0.1875, 0.5412, 0.2808], ["O", 0.339, 0.523, 0.4854], ["Ta", 0.3527, 0.1097, 0.4015], ["Ta", 0.2225, 0.3432, 0.4587], ["O", 0.4432, 0.4929, 0.2941], ["Ta", 0.6898, 0.8106, 0.7144], ["O", 0.0236, 0.1337, 0.6291], ["O", 0.5645, 0.5796, 0.3882], ["Ta", 0.6971, 0.5358, 0.4136], ["Mg", 0.8834, 0.2279, 0.4939], ["O", 0.4236, 0.5181, 0.8981], ["Mg", 0.119, 0.6476, 0.8044], ["O", 0.6399, 0.4352, 0.7846], ["Mg", 0.5485, 0.6726, 0.3256], ["Mg", 0.299, 0.1746, 0.5586], ["O", 0.1568, 0.597, 0.7391], ["O", 0.4751, 0.7553, 0.821], ["O", 0.0973, 0.7623, 0.6289], ["O", 0.2328, 0.0442, 0.2495], ["O", 0.8017, 0.3558, 0.5], ["O", 0.4682, 0.843, 0.4574], ["O", 0.8605, 0.7479, 0.5833], ["O", 0.6841, 0.897, 0.3725], ["O", 0.1157, 0.6702, 0.5367], ["Mg", 0.0016, 0.2, 0.2342], ["Mg", 0.0424, 0.2641, 0.3617], ["O", 0.9462, 0.6227, 0.2485], ["O", 0.6223, 0.6389, 0.7469], ["Mg", 0.007, 0.8947, 0.6359], ["O", 0.1312, 0.3843, 0.661], ["Ta", 0.369, 0.0659, 0.6719], ["O", 0.5734, 0.0564, 0.8072], ["Ta", 0.7986, 0.6111, 0.7673], ["O", 0.7356, 0.2814, 0.7341], ["O", 0.9965, 0.4102, 0.3489], ["Mg", 0.2714, 0.4279, 0.2615], ["Mg", 0.4004, 0.3888, 0.3559], ["Ta", 0.6748, 0.2386, 0.354], ["O", 0.6447, 0.7627, 0.5192], ["O", 0.259, 0.9781, 0.5411], ["O", 0.8763, 0.5541, 0.4044], ["O", 0.777, 0.2431, 0.406], ["O", 0.3586, 0.2177, 0.7073], ["O", 0.8042, 0.9841, 0.7543], ["O", 0.2013, 0.2319, 0.5116], ["O", 0.5944, 0.0889, 0.541], ["O", 0.2771, 0.843, 0.8132], ["O", 0.4069, 0.2032, 0.8086], ["O", 0.9383, 0.6353, 0.8095], ["Ta", 0.2506, 0.8308, 0.5735], ["Ta", 0.6057, 0.2528, 0.5098], ["O", 0.5111, 0.2906, 0.5575], ["O", 0.2072, 0.9374, 0.4127], ["O", 0.9238, 0.4575, 0.6324], ["O", 0.6302, 0.4714, 0.4774], ["Ta", 0.1956, 0.2222, 0.6706], ["O", 0.5603, 0.5629, 0.5779], ["O", 0.9883, 0.0656, 0.3631], ["Mg", 0.5972, 0.0435, 0.6138], ["O", 0.1265, 0.2459, 0.2962], ["O", 0.4049, 0.7276, 0.3491], ["O", 0.8372, 0.755, 0.4122], ["O", 0.3218, 0.3309, 0.6125], ["O", 0.9922, 0.3029, 0.5546], ["O", 0.9762, 0.0014, 0.2496], ["Ta", 0.1171, 0.0649, 0.3], ["O", 0.0203, 0.8726, 0.328], ["O", 0.2404, 0.426, 0.38], ["O", 0.361, 0.9795, 0.734], ["Ta", 0.8355, 0.8748, 0.3625], ["O", 0.4806, 0.1597, 0.4581], ["O", 0.0822, 0.0061, 0.8094], ["O", 0.54, 0.8525, 0.7235], ["O", 0.8577, 0.5518, 0.7094], ["Mg", 0.6083, 0.244, 0.7907], ["O", 0.81, 0.8682, 0.6556], ["Ta", 0.9724, 0.2783, 0.6202], ["O", 0.4942, 0.0685, 0.3678], ["O", 0.5555, 0.1845, 0.6535], ["O", 0.0982, 0.0087, 0.6992], ["Ta", 0.5963, 0.9119, 0.5112], ["O", 0.7574, 0.0351, 0.4804], ["O", 0.3862, 0.9282, 0.6313], ["O", 0.3637, 0.4405, 0.6984], ["O", 0.7537, 0.7589, 0.3053], ["Mg", 0.279, 0.6761, 0.4854], ["Mg", 0.258, 0.007, 0.7957], ["Ta", 0.9904, 0.5002, 0.2819], ["O", 0.1632, 0.611, 0.4239], ["H", 0.7829, 0.212, 0.2744], ["H", 0.7287, 0.4565, 0.2937], ["H", 0.2259, 0.2709, 0.1893], ["H", 0.3238, 0.0606, 0.2594], ["H", 0.4023, 0.2367, 0.8413], ["H", 0.7054, 0.7635, 0.8323], ["H", 0.4497, 0.5534, 0.9319], ["H", 0.8454, 0.7769, 0.8522]]}, "structure_after_r2scan": {"lattice_angstrom": [[10.97, 0.0, 0.0], [-5.485, 9.5, 0.0], [0.0, 0.0, 26.852]], "sites_fractional": [["W", 0.1783, 0.6435, 0.0593], ["S", 0.8456, 0.3103, 0.001], ["S", 0.8448, 0.3104, 0.1179], ["W", 0.345, 0.9768, 0.0594], ["S", 0.0121, 0.6438, 0.0009], ["S", 0.0119, 0.6432, 0.118], ["W", 0.1785, 0.1431, 0.0597], ["S", 0.8451, 0.8099, 0.0012], ["S", 0.8451, 0.8096, 0.1181], ["W", 0.3444, 0.476, 0.0598], ["S", 0.0115, 0.1433, 0.0014], ["S", 0.0104, 0.1427, 0.1179], ["W", 0.5115, 0.8106, 0.0597], ["S", 0.1783, 0.4765, 0.001], ["S", 0.1784, 0.4779, 0.118], ["W", 0.5127, 0.3101, 0.0588], ["S", 0.1782, 0.9768, 0.0011], ["S", 0.1785, 0.9765, 0.1181], ["W", 0.6788, 0.643, 0.0597], ["S", 0.3444, 0.3093, 0.001], ["S", 0.3478, 0.3099, 0.1171], ["W", 0.8443, 0.9762, 0.0596], ["S", 0.512, 0.6437, 0.0018], ["S", 0.5115, 0.6431, 0.1181], ["W", 0.6787, 0.1435, 0.0593], ["S", 0.3452, 0.8102, 0.001], ["S", 0.3446, 0.8102, 0.118], ["W", 0.8456, 0.4771, 0.0594], ["S", 0.5119, 0.1427, 0.0007], ["S", 0.512, 0.1438, 0.1177], ["W", 0.012, 0.81, 0.0596], ["S", 0.6794, 0.4776, 0.0007], ["S", 0.6785, 0.476, 0.1178], ["W", 0.0118, 0.3106, 0.0597], ["S", 0.6782, 0.9764, 0.0011], ["S", 0.6783, 0.9771, 0.1182], ["O", 0.609, 0.3814, 0.3798], ["O", 0.3827, 0.8127, 0.5435], ["Mg", 0.0887, 0.7738, 0.3878], ["O", 0.7686, 0.1964, 0.6378], ["O", 0.0844, 0.2133, 0.7304], ["O", 0.3357, 0.2942, 0.4256], ["O", 0.7411, 0.6983, 0.8334], ["O", 0.1667, 0.5377, 0.8483], ["O", 0.5617, 0.6569, 0.648], ["O", 0.6134, 0.426, 0.6581], ["Ta", 0.2457, 0.6152, 0.3524], ["Ta", 0.7388, 0.3457, 0.6743], ["Mg", 0.5295, 0.5914, 0.4905], ["O", 0.195, 0.319, 0.2054], ["Ta", 0.42, 0.8655, 0.774], ["O", 0.8603, 0.7934, 0.7345], ["Ta", 0.4757, 0.4542, 0.6261], ["Mg", 0.9839, 0.4773, 0.4193], ["Ta", 0.6805, 0.7618, 0.5881], ["Ta", 0.9774, 0.013, 0.7488], ["O", 0.3247, 0.1877, 0.3423], ["Mg", 0.2091, 0.4608, 0.7238], ["Mg", 0.9333, 0.7913, 0.2743], ["O", 0.9415, 0.3441, 0.2453], ["O", 0.1159, 0.6779, 0.3302], ["O", 0.0366, 0.3292, 0.4431], ["O", 0.2266, 0.0771, 0.6245], ["O", 0.3131, 0.4384, 0.7847], ["Mg", 0.9294, 0.5746, 0.5672], ["O", 0.7776, 0.4299, 0.3053], ["Ta", 0.3344, 0.5515, 0.8383], ["Mg", 0.4491, 0.3978, 0.748], ["Mg", 0.5426, 0.9324, 0.3895], ["Mg", 0.0504, 0.6149, 0.6791], ["O", 0.6443, 0.9202, 0.5866], ["O", 0.743, 0.1633, 0.3146], ["O", 0.1921, 0.5411, 0.2836], ["O", 0.3294, 0.5339, 0.4851], ["Ta", 0.3844, 0.1442, 0.4048], ["Ta", 0.2171, 0.3535, 0.4595], ["O", 0.4511, 0.5249, 0.3035], ["Ta", 0.6694, 0.794, 0.7103], ["O", 0.0081, 0.132, 0.6244], ["O", 0.5629, 0.5951, 0.4041], ["Ta", 0.7126, 0.5602, 0.4198], ["Mg", 0.8766, 0.2585, 0.491], ["O", 0.4057, 0.4977, 0.8932], ["Mg", 0.1056, 0.6367, 0.8015], ["O", 0.6297, 0.4193, 0.7747], ["Mg", 0.5733, 0.7013, 0.3359], ["Mg", 0.2679, 0.1643, 0.5566], ["O", 0.1667, 0.6111, 0.7349], ["O", 0.453, 0.7361, 0.816], ["O", 0.0797, 0.7539, 0.6234], ["O", 0.2391, 0.0661, 0.2548], ["O", 0.8013, 0.3906, 0.5214], ["O", 0.4733, 0.8596, 0.4556], ["O", 0.8387, 0.7408, 0.5795], ["O", 0.6996, 0.9068, 0.3719], ["O", 0.1096, 0.6691, 0.5296], ["Mg", 0.0123, 0.2091, 0.24], ["Mg", 0.0392, 0.2797, 0.3639], ["O", 0.9586, 0.6379, 0.2484], ["O", 0.6046, 0.6242, 0.7453], ["Mg", 0.9774, 0.8708, 0.6338], ["O", 0.1178, 0.3822, 0.6583], ["Ta", 0.3471, 0.0552, 0.6727], ["O", 0.5519, 0.0331, 0.7962], ["Ta", 0.7871, 0.6028, 0.7631], ["O", 0.7481, 0.2787, 0.7337], ["O", 0.9658, 0.4061, 0.3493], ["Mg", 0.2866, 0.4365, 0.2644], ["Mg", 0.4102, 0.4129, 0.3625], ["Ta", 0.7171, 0.2832, 0.3612], ["O", 0.6435, 0.7842, 0.5148], ["O", 0.235, 0.9764, 0.5364], ["O", 0.8964, 0.5902, 0.4066], ["O", 0.7886, 0.291, 0.423], ["O", 0.3355, 0.2051, 0.707], ["O", 0.7834, 0.9644, 0.7512], ["O", 0.1818, 0.2299, 0.5088], ["O", 0.5848, 0.1084, 0.5465], ["O", 0.2611, 0.8304, 0.8143], ["O", 0.4035, 0.1854, 0.8094], ["O", 0.9254, 0.6258, 0.806], ["Ta", 0.2305, 0.8317, 0.5698], ["Ta", 0.6036, 0.2803, 0.5221], ["O", 0.4996, 0.3103, 0.5701], ["O", 0.2465, 0.9664, 0.4127], ["O", 0.9177, 0.4519, 0.6313], ["O", 0.6446, 0.4897, 0.4825], ["Ta", 0.1811, 0.2175, 0.6661], ["O", 0.5364, 0.5679, 0.5663], ["O", 0.0064, 0.0855, 0.3728], ["Mg", 0.58, 0.038, 0.6183], ["O", 0.1348, 0.2611, 0.3022], ["O", 0.4266, 0.7635, 0.3484], ["O", 0.8323, 0.7757, 0.4269], ["O", 0.2896, 0.3205, 0.6046], ["O", 0.9931, 0.3187, 0.5511], ["O", 0.9797, 0.0092, 0.2623], ["Ta", 0.1309, 0.0841, 0.3096], ["O", 0.0403, 0.8911, 0.3388], ["O", 0.2414, 0.4476, 0.3806], ["O", 0.3219, 0.9511, 0.7316], ["Ta", 0.8573, 0.8889, 0.3721], ["O", 0.4874, 0.1946, 0.4673], ["O", 0.0655, 0.9974, 0.8035], ["O", 0.5154, 0.8295, 0.7167], ["O", 0.8528, 0.5459, 0.706], ["Mg", 0.5975, 0.2278, 0.785], ["O", 0.7894, 0.8665, 0.6516], ["Ta", 0.9618, 0.2795, 0.6161], ["O", 0.5336, 0.1116, 0.3754], ["O", 0.5409, 0.1681, 0.6643], ["O", 0.0747, 0.9976, 0.6928], ["Ta", 0.5905, 0.9301, 0.5128], ["O", 0.7497, 0.0631, 0.4829], ["O", 0.366, 0.9262, 0.6271], ["O", 0.3568, 0.4283, 0.6863], ["O", 0.7741, 0.7485, 0.3208], ["Mg", 0.282, 0.6951, 0.4821], ["Mg", 0.2432, 0.9966, 0.798], ["Ta", 0.992, 0.5095, 0.2819], ["O", 0.1783, 0.6468, 0.4173], ["H", 0.7833, 0.2054, 0.2822], ["H", 0.7232, 0.4729, 0.2952], ["H", 0.232, 0.2576, 0.1984], ["H", 0.336, 0.0957, 0.2617], ["H", 0.4032, 0.2391, 0.8378], ["H", 0.6953, 0.753, 0.8277], ["H", 0.428, 0.532, 0.9271], ["H", 0.8303, 0.7588, 0.8495]]}, "definitions": "The barrier for holes is the channel's valence edge less the insulator's, and that for electrons is the insulator's conduction edge less the channel's. By our own rule, the glass's valence edge passes over one filled level for every 20 anions, which in oxides usually puts it 0.2 to 0.7 eV under the highest, and with nitrogen can put it further. Its conduction edge passes over up to as many empty levels that are spread over fewer than ten atoms.", "run_times": ["r²SCAN and HSE06 on the channel in our DFT code, 2 runs (3 to 12 atoms): 22 to 28 s each on 16 vCPUs (AMD EPYC, Intel Xeon).", "melt, quench and vibrations of the glass with PET-MAD, 6 runs (110 atoms): 1,496 to 3,610 s each on 4 vCPUs (AMD EPYC).", "r²SCAN relaxation of the glass in our DFT code, 6 runs (110 atoms): 138 to 618 s each on 16 vCPUs (AMD EPYC, Intel Xeon).", "levels of the glass in our DFT code, once with HSE06 and twice with dielectric-dependent PBE0, 6 runs (110 atoms): 251 to 332 s each on 16 vCPUs (AMD EPYC).", "melt and quench of the film with PET-MAD, 16 runs (133 atoms): 2,240 to 2,686 s each on 4 vCPUs (AMD EPYC).", "relaxation of the sheet on the film with PET-MAD and D3, 16 runs (169 atoms): 433 to 660 s each on 4 vCPUs (AMD EPYC).", "r²SCAN+rVV10 relaxation of the stack in our DFT code, 16 runs (169 atoms): 65 to 116 s each on 16 vCPUs (AMD EPYC, Intel Xeon)."]}